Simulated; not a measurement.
{"formula": "Rb2Mn(SO4)2·6H2O", "space_group": "P2_1/c", "property": "magnetic ordering temperature, exchange couplings and magnons", "method": {"name": "r²SCAN+U (U = 1.7 eV on Mn) fit to collinear orders' energies, with a classical Monte Carlo", "program": "The DFT code and UppASD 6.0.2", "known_error": "On oxides and fluorides with a U it was mostly too low, and came within a quarter of the measured ordering temperature for 7 of 9 in our first test but only 1 of 11 in a second, where it gave 0.1 to 2 times the measured one, and it was far too high for a ferromagnetic iodide."}, "notes": ["These values belong to the calculated collinear order, which may well not be the real one, and another order would have others.", "The couplings are from the energies of collinear orders, with the relaxed crystal held. 13 runs were made, in cells of up to 124 atoms. The k-meshes have 6 to 12 points.", "The model leaves out anisotropy, which can hold a collinear order against a small gain.", "The Curie–Weiss temperature is much rougher than an ordering temperature, and can have the wrong sign where couplings compete.", "A coupling's neighbours are the number of such pairs that an atom of its first site has, on average.", "With the same couplings, quantum spins S would have mean-field and Curie–Weiss temperatures (S + 1)/S times as large as these classical ones.", "With a U the couplings and magnons may still be too strong. Classical spins order too low, which can hide that in the temperature.", "The remaining notes are on the crystal's structure and ground state.", "In our tests on oxides of divalent Mn or Ni, the gap in r²SCAN with a U was mostly too narrow, by up to 1.8 eV.", "r²SCAN+U can choose the wrong magnetic order, or give one to a crystal that really has none."], "caution": "Some of these results are doubtful; see the notes after them.", "structure": {"cell": {"a": 6.265, "b": 12.537, "c": 9.226, "beta": 105.67}, "sites": [["Rb", "4e", 0.3472, 0.1507, 0.6337], ["Mn", "2a", 0, 0, 0], ["H", "4e", 0.0168, 0.6913, 0.6542], ["H", "4e", 0.0781, 0.6024, 0.7788], ["H", "4e", 0.0921, 0.1285, 0.2515], ["H", "4e", 0.3227, 0.0961, 0.2233], ["H", "4e", 0.3316, 0.6478, 0.5242], ["H", "4e", 0.349, 0.5649, 0.4015], ["S", "4e", 0.272, 0.6363, 0.0948], ["O", "4e", 0.0172, 0.1177, 0.823], ["O", "4e", 0.0594, 0.6745, 0.1192], ["O", "4e", 0.1683, 0.1157, 0.1735], ["O", "4e", 0.2298, 0.572, 0.9559], ["O", "4e", 0.3086, 0.572, 0.4966], ["O", "4e", 0.3918, 0.5689, 0.224], ["O", "4e", 0.4148, 0.7291, 0.0852]], "relaxed_in": "r²SCAN+U (U = 1.7 eV on Mn)", "starting_structure": "a measured one from the Crystallography Open Database"}, "values": {"curie_temperature_K": null, "mean_field_temperature_K": null, "curie_weiss_temperature_K": 0.17, "model_keeps_the_order": false, "magnon_bandwidth_meV": null, "mean_spins_with_what_they_induce_μB": {"Mn": 5.0}, "chief_couplings": [{"pair": "Mn–Mn", "distance_Å": 6.26, "neighbours": 2, "J_meV": 0.03}, {"pair": "Mn–Mn", "distance_Å": 7.78, "neighbours": 4, "J_meV": 0.0}, {"pair": "Mn–Mn", "distance_Å": 9.18, "neighbours": 4, "J_meV": 0.0}, {"pair": "Mn–Mn", "distance_Å": 9.23, "neighbours": 2, "J_meV": 0.0}]}, "ground_state": {"method": "r²SCAN+U", "program": "dft", "energy_above_hull_meV_per_atom": 0, "magnetic_order": "ferromagnetic", "kind_of_order_is_decided_in_this_method": false}, "notes_on_the_results": {"notes": ["They are fitted to E = −Σ J e·e over pairs of unit vectors, so a positive J favours parallel spins. There are 4 couplings, out to 9.2 Å, which take in those of longer bonds. The fit misses the energies by 0.00 meV per spin, where those energies span 0.07 meV per spin.", "All of one atom's couplings add up to: Mn +0.04 meV.", "Cooled in UppASD, the model ends in another collinear order, 0.01 meV per spin below this order. That gain is 37.8% of the cooled state's energy. In that state the Mn–Mn pairs at 7.78 Å that are parallel in this order have a mean cosine of −1.00, and the Mn–Mn pairs at 9.18 Å that are parallel in this order have a mean cosine of −1.00.", "In a classical Monte Carlo (UppASD) the cooled state orders at 0.13 K, against 0.27 K in mean field. Since that state isn't the collinear order that was calculated, neither of its temperatures is given as a value.", "The remaining notes are on the crystal's structure and ground state.", "The magnetic order is undecided, since the lowest states are too close to rank with confidence.", "The gap depends on the order: in r²SCAN+U and on the same k-points, another state, with opposed spins and no net moment, has a gap that is 0.07 eV wider."]}, "run_times": {"this_property": ["r²SCAN+U single point, 13 runs (spin-polarised): from 16 s (62 atoms, 12 k-points) to 43 s (124 atoms, 6 k-points) on 16 vCPUs (AMD EPYC), summing to 5.9 min.", "UppASD, classical Heisenberg Monte Carlo temperature scan with the model's ground state (2 spins and 12 couplings per cell, supercells of some thousands of spins): 55 s on 16 vCPUs (AMD EPYC).", "Together these used 1.8 vCPU-hours."]}}